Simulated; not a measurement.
{"material": "amorphous Hf₅₀Ta₅₀ oxide", "family": "optical oxide films and glasses", "design": {"base": "Ta", "second": "Hf", "second_percent": 50, "third": null, "third_percent": 0, "fourth": null, "fourth_percent": 0}, "nominal_atomic_percent": {"Hf": 15.38, "O": 69.23, "Ta": 15.38}, "method": "The learned potential PET-MAD-S 1.6 cooled 6 melts of about 104 atoms (starting temperature 4500 K) at 98 to 99 K/ps, with its pressure corrected to DFT's, to 45% of their starting temperature, and then to 300 K in a few ps. r²SCAN+rVV10 then relaxed each glass's atoms and volume at 0 K. Springs kept the hot anions from pairing. So fast a quench leaves more disorder than a real glass has, and the composition may really crystallise or unmix. VASP then calculated the cells in r²SCAN+rVV10 at one k-point, without spin. A cell counts as relaxed if no force is over 0.15 eV/Å. A learned potential proposes how the ions follow a strain or a field, and directions in which it slides are pinned. That can leave one cell's modulus a fifth too high. The moduli are Voigt's averages, an upper bound. Neighbours are counted within 1.32 times the cation's usual distance to its three nearest anions, and their means are over the cations. The mean bond length averages each kind of bond's median. The formation energy is from the elements' crystals and molecules, whose runs had their own cutoff and k-meshes, with no correction. The electrons' responses are plain r²SCAN's. The spectrum is of independent electrons on a finer mesh, with the empty bands raised by HSE06's shift. Tauc's line is fitted where α is 30,000 to 200,000 per cm, and no gap is given where it ends well below the cells' lowest transitions. The index is at 633 nm, from ε∞ in a finite field, with that spectrum's dispersion.", "check_against_measurements": {"summary": "Against measurements on dense films and bulk glasses of oxides and oxynitrides, this method's mean error, and its root-mean-square error in a change, were: density 1% low and 5% (45 cases); Young's modulus 18% low and 21% (29 cases); index 1% high and 3% (34 cases); dielectric constant κ 3% low and 37% (76 cases); Tauc gap 13% low and 23% (31 cases, and 1 with no value). Over amorphous materials of all sorts, they were 1% high and 2% for 50 bond lengths, and 1% high and 13% for 53 coordination numbers. No formation energy or thermal conductivity was compared.", "properties": {"density": {"bar": "met", "least_change_taken_as_resolved": "12%"}, "Young's modulus": {"bar": "missed, with an error in a change of 21% (23% among films), against a bar of 11% and 64% for predicting no change", "least_change_taken_as_resolved": "26%"}, "refractive index": {"bar": "missed, with an error in a change of 4.1% among films, against a bar of 3.5% and 19% for predicting no change", "least_change_taken_as_resolved": "7%"}, "dielectric constant κ": {"bar": "missed, with an error in a change of 37% (45% among films), against a bar of 15% and 90% for predicting no change", "least_change_taken_as_resolved": "57%"}, "Tauc gap": {"bar": "missed, with an error in a change of 23%, against a bar of 9% and 39% for predicting no change", "least_change_taken_as_resolved": "26%"}, "mean bond length": {"bar": "missed, with an error in a change of 2.7% among films, against a bar of 2% and 22% for predicting no change", "least_change_taken_as_resolved": "4%"}, "mean coordination number": {"bar": "missed, with an error in a change of 13% (15% among films), against a bar of 10% and 69% for predicting no change", "least_change_taken_as_resolved": "17%"}}}, "density_g_per_cm3": {"mean": 8.71, "standard_error": 0.108, "cells": 6}, "youngs_modulus_gpa": {"mean": 128.861, "standard_error": 7.862, "cells": 6}, "refractive_index": {"mean": 2.146, "standard_error": 0.012, "cells": 4}, "static_dielectric_constant": {"mean": 20.295, "standard_error": 0.837, "cells": 4}, "tauc_gap_ev": {"mean": 4.682, "standard_error": 0.046, "cells": 4}, "mean_coordination": {"mean": 6.271, "standard_error": 0.05, "cells": 6}, "mean_bond_length_angstrom": {"mean": 2.052, "standard_error": 0.005, "cells": 6}, "formation_energy_ev_per_atom": {"mean": -3.357, "standard_error": 0.003, "cells": 6}, "reuss_lower_bound_on_youngs_modulus_gpa": 116.589, "neighbours": {"Hf": {"O": {"number": 6.562, "median_distance_angstrom": 2.113}}, "O": {"Hf": {"number": 1.458, "median_distance_angstrom": 2.113}, "Ta": {"number": 1.329, "median_distance_angstrom": 1.986}}, "Ta": {"O": {"number": 5.979, "median_distance_angstrom": 1.986}}}, "spectrum": {"note": "Near and below the gap it includes the defect states that so fast a quench leaves.", "photon_energy_ev": [3.7, 4.2, 4.7, 5.2, 5.7, 6.2, 6.7, 7.2, 7.7], "epsilon_2": [0.0, 0.0, 0.028, 0.484, 1.648, 3.261, 4.5, 4.998, 5.183]}, "notes_on_the_results": {"remarks": ["HSE06's highest filled and lowest empty levels at Γ, which may be a defect's, lie 4.85, 4.60, 4.57, 4.67 eV apart in the cells. It puts the six levels on each side of the gap 1.08 eV further apart, on average, than r²SCAN does.", "Tauc's line is fitted to the cells' mean r²SCAN spectrum of independent electrons, raised by that much, where α is 30,000 to 200,000 cm⁻¹. α first reaches 10,000 cm⁻¹ at 4.90 eV and 100,000 cm⁻¹ at 5.45 eV.", "The cells' own indices are 2.115, 2.173, 2.154, 2.143, and those cells' mean density is 8.837 g/cm³."]}, "run_times": ["melt and quench on the learned potential PET-MAD-S 1.6, 6 runs (104 atoms): 3,476 to 8,407 s each on 4 vCPUs (AMD EPYC, Intel Xeon).", "r²SCAN+rVV10 relaxation in VASP, 6 runs (104 atoms): 441 to 1,203 s each on 16 vCPUs (AMD EPYC, Intel Xeon).", "r²SCAN response to a field in VASP, 4 runs (104 atoms): 1,028 to 2,195 s each on 16 vCPUs (AMD EPYC, Intel Xeon).", "r²SCAN+rVV10 force constants in VASP, 4 runs (104 atoms): 610 to 829 s each on 16 vCPUs (AMD EPYC, Intel Xeon).", "r²SCAN+rVV10 elastic constants in VASP, 6 runs (104 atoms): 744 to 1,402 s each on 16 vCPUs (AMD EPYC, Intel Xeon).", "HSE06 levels in VASP, 4 runs (104 atoms): 183 to 385 s each on 16 vCPUs (AMD EPYC, Intel Xeon).", "r²SCAN optical spectrum in VASP, 4 runs (104 atoms): 587 to 793 s each on 16 vCPUs (AMD EPYC, Intel Xeon)."]}